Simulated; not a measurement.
{"formula": "FeMoSbO6", "space_group": "P4_2nm", "property": "band gap", "method": {"name": "HSE06, without phonons or spin–orbit coupling", "program": "dft", "known_error": "In our tests on 44 magnetic insulators of 3d metals, HSE06 missed the measured gap, mostly an edge of absorption, by 0.7 eV on average, and was usually too wide."}, "notes": ["Whether the gap is direct is judged in the zone of the magnetic cell, which is twice as large as the crystal's primitive cell and folds its bands.", "Spin–orbit coupling, which is left out, may change this gap.", "An atomic sphere holds only a third to three quarters of a 4d or 5d ion's spin.", "The remaining notes are on the crystal's structure and ground state.", "The gap in r²SCAN+U may be too narrow, but a U on Mo or W can also open a gap in a crystal that is really a metal.", "r²SCAN+U can choose the wrong magnetic order, or give one to a crystal that really has none."], "caution": "Some of these results are doubtful; see the notes after them.", "structure": {"cell": {"a": 4.633, "c": 9.487}, "sites": [["Fe", "2a", 0, 0, 0], ["Mo", "2a", 0, 0, 0.3345], ["Sb", "2a", 0, 0, 0.6648], ["O", "4c", 0.1896, 0.1896, 0.4976], ["O", "4c", 0.2015, 0.2015, 0.1728], ["O", "4c", 0.2082, 0.2082, 0.821]], "relaxed_in": "r²SCAN+U (U = 2.5 eV on Fe and 2.7 eV on Mo)", "starting_structure": "a calculated one from the Alexandria database"}, "values": {"band_gap_eV": 1.32, "gap_type": "indirect, but nearly direct", "least_direct_gap_eV": 1.33, "band_gap_with_spin_orbit_eV": null, "sizes_of_the_largest_moments_within_atomic_spheres_μB": {"Fe": 3.41, "Mo": 0.53}}, "ground_state": {"method": "r²SCAN+U", "program": "dft", "energy_above_hull_meV_per_atom": 34, "band_gap_eV": 0.86, "band_gap_with_spin_orbit_eV": 0.84, "magnetic_order": "antiferromagnetic"}, "notes_on_the_results": {"notes": ["HSE06 can hold up moments and open a false gap in a compound of a 4d or 5d metal that is really a metal, as many ruthenates and molybdates are.", "HSE06 with spin–orbit coupling isn't set up here for magnets. The change that the coupling makes in r²SCAN+U would leave a gap of 1.31 eV, but what it does to this partly filled shell there needn't hold in HSE06."]}, "run_times": {"this_property": ["HSE06 single point with band energies, 2 runs (36 atoms, 32 k-points, bands at 4 k-points, spin-polarised): 89 s to 1.7 min each on 32 vCPUs (AMD EPYC).", "PBEsol+U single point, 2 runs (36 atoms, 9 k-points, spin-polarised): 12 s each on 4 vCPUs (AMD EPYC).", "PBEsol+U search for the lowest filling of the orbitals (36 atoms, 9 k-points, spin-polarised, light settings): 2.7 min on 4 vCPUs (AMD EPYC).", "Together these used 1.9 vCPU-hours."]}}